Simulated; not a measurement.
{"formula": "Sr2MgCuZn2", "space_group": "Ibam", "property": "relaxed structure and formation energy", "method": {"name": "r²SCAN", "program": "dft", "known_error": "On alloys and other crystals with few anions or none in our tests, it missed measured formation enthalpies by 0.05 eV per atom and volumes by 1.5% on average. Its competing phases and elements may have used any of our builds. Put on one zero, their energies agreed within 0.13 meV per atom in nine of ten, but about one magnetic run in fifty ended in another state."}, "notes": ["A learned potential took the relaxation's first steps, and DFT finished it. No distortion of lower symmetry was looked for, except any that an order of spins or orbitals brings, so the crystal may be unstable against one.", "The hull is built from a list of measured and predicted phases of these elements, in the same method. Most of those were relaxed by a learned potential and then loosely by DFT, which in a few left the potential's cell as it was.", "In our tests the cohesive energies of 22 transition metals missed by 0.4 eV per atom on average, and a compound carries its elements' errors in proportion.", "The states at the Fermi level are averaged over about 0.1 eV.", "The formation energy is relative to fcc Sr (ferromagnetic in r²SCAN, unlike the real metal; the moments lower that metal by about 8 meV per Sr atom), hcp Mg, fcc Cu and hcp Zn.", "Our list of phases has no other structure of this formula, so none was compared."], "structure": {"cell": {"a": 7.044, "b": 14.032, "c": 6.362}, "sites": [["Sr", "8j", 0.2152, 0.3348, 0], ["Mg", "4a", 0, 0, 0.25], ["Cu", "4b", 0.5, 0, 0.25], ["Zn", "8j", 0.2224, 0.5841, 0]], "relaxed_in": "r²SCAN", "before_relaxation": {"source": "a calculated one from the Alexandria database", "space_group": "Ibam", "cell": {"a": 6.948, "b": 14.212, "c": 6.477}, "sites": [["Sr", "8j", 0.2197, 0.3348, 0], ["Mg", "4a", 0, 0, 0.25], ["Cu", "4b", 0.5, 0, 0.25], ["Zn", "8j", 0.2257, 0.5876, 0]]}}, "values": {"formation_energy_eV_per_atom": -0.118, "energy_above_hull_meV_per_atom": 62, "cohesive_energy_eV_per_atom": 2.14, "band_gap_eV": 0.0, "states_at_fermi_level_per_eV_per_atom": 0.53, "unenhanced_sommerfeld_coefficient_mJ_per_K2_per_mol_of_atoms": 1.25, "density_g_per_cm3": 4.16, "volume_Å3_per_atom": 26.2, "magnetic_order": "none", "dimensions_of_bonding": 3, "is_polar": false, "nearest_neighbours_Å": {"Cu–Zn": 2.52, "Mg–Zn": 2.78, "Sr–Cu": 3.19}, "neighbours": {"Sr": "2 Cu at 3.19 Å, 5 Zn at 3.29 to 3.55 Å, 2 Mg at 3.45 Å and 2 Sr at 4.00 Å", "Mg": "4 Zn at 2.78 Å, 2 Mg at 3.18 Å and 4 Sr at 3.45 Å", "Cu": "4 Zn at 2.52 Å, 2 Cu at 3.18 Å and 4 Sr at 3.19 Å", "Zn": "2 Cu at 2.52 Å (78° apart), 2 Mg at 2.78 Å and 5 Sr at 3.29 to 3.55 Å"}, "shortest_distances_of_other_pairs_Å": {"Mg–Cu": 3.52, "Zn–Zn": 3.92}, "lowest_mixture_of_other_formulas": [{"formula": "SrZn", "space_group": "Pnma", "share_of_atoms": 0.567, "formation_energy_eV_per_atom": -0.201, "structure_is_from": "the Materials Project"}, {"formula": "Mg2Cu3Zn", "space_group": "P6_3/mmc", "share_of_atoms": 0.3, "formation_energy_eV_per_atom": -0.173, "structure_is_from": "Alexandria"}, {"formula": "SrMg2", "space_group": "P6_3/mmc", "share_of_atoms": 0.1, "formation_energy_eV_per_atom": -0.111, "structure_is_from": "the Materials Project"}, {"formula": "SrCu", "space_group": "P6_3/mmc", "share_of_atoms": 0.033, "formation_energy_eV_per_atom": -0.076, "structure_is_from": "the Materials Project"}], "energy_above_that_mixture_meV_per_atom": 62}, "notes_on_the_results": {"notes": ["No lower state came from starting with parallel spins."]}, "run_times": {"relaxation_and_ground_state": ["The learned potential PET-MAD, first guess at the structure, which DFT may not use (12 atoms): 9 s on 4 vCPUs (Intel Xeon).", "r²SCAN single point, 4 runs (12 atoms): from 14 s (120 k-points, light settings) to 72 s (32 k-points, spin-polarised) on 4 vCPUs (Intel Xeon), summing to 2.6 min.", "r²SCAN single point (12 atoms, 320 k-points): 14 s on 16 vCPUs (Intel Xeon).", "r²SCAN relaxation (12 atoms, 128 k-points, 5 steps): 9 s on 16 vCPUs (AMD EPYC).", "r²SCAN single point with band energies (12 atoms, 147 k-points, bands at 132 k-points): 23 s on 16 vCPUs (Intel Xeon).", "Together these used 23 vCPU-minutes."]}}